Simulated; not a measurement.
{"formula": "Cs3Er(PO4)2", "space_group": "P-3m1", "property": "refractive index and optical absorption", "method": {"name": "r²SCAN by independent particles, moved to HSE06's gap, without excitons, local fields, phonons or spin–orbit coupling", "program": "our DFT code", "known_error": "We have no test with 4f electrons held in the core, and in our tests on 54 other crystals with direct gaps over 1.2 eV, it missed the refractive index measured below the gap by 3% on average."}, "notes": ["The 4f electrons of Er are held in the core, so every transition from or to them is missing, and the real crystal can absorb light below these onsets.", "The onsets share the error of HSE06's gap. In our tests on 19 crystals other than halides to which it gave over 6 eV, HSE06 missed the measured gap, mostly an edge of absorption, by 0.65 eV on average, and was usually too narrow.", "Coordinates of k are in the reciprocal axes of the conventional cell.", "The remaining notes are on the crystal's structure and ground state.", "Er is calculated as trivalent, with its 4f electrons held in the core, so their moment and levels are left out. Its PAW file is pslibrary's, regenerated with an added f projector that was set by agreement with VASP.", "The gap in r²SCAN is usually too narrow, but the 4f levels that are left out, above all Pr's and Tb's, can really lie inside a wide gap, and make the real one narrower still."], "values": {"refractive_index_at_long_wavelengths": 1.68, "electronic_permittivity": 2.82, "refractive_index_at_589_nm": 1.69, "refractive_index_at_589_nm_by_polarisation": {"across c": 1.7, "along c": 1.68}, "birefringence_at_long_wavelengths": 0.026, "birefringence_at_589_nm": 0.028, "abbe_number": 64, "onset_of_direct_absorption_at_1_per_μm_eV": 7.17, "onset_above_band_gap_eV": 0.51, "onset_of_direct_absorption_at_10_per_μm_eV": 7.55, "direct_absorption_at_589_nm_per_μm": 0, "efficiency_of_an_ideal_solar_cell_0.5_μm_thick_by_direct_absorption_percent": 0.0}, "structure": {"cell": {"a": 5.741, "c": 8.571}, "sites": [["Cs", "1a", 0, 0, 0], ["Cs", "2d", "1/3", "2/3", 0.2285], ["Er", "1b", 0, 0, 0.5], ["P", "2d", "1/3", "2/3", 0.7054], ["O", "2d", "1/3", "2/3", 0.8835], ["O", "6i", 0.1861, 0.8139, 0.645]], "relaxed_in": "r²SCAN", "starting_structure": "a guess, made by putting other elements into another crystal's structure, and relaxing or resizing it with learned potentials"}, "ground_state": {"method": "r²SCAN", "program": "our DFT code", "energy_above_hull_meV_per_atom": 0, "magnetic_order_without_4f_moments": "none"}, "notes_on_the_results": {"notes": ["Every transition is moved up by 0.99 eV, which makes the least direct gap 6.82 eV, as in HSE06. The band gap in HSE06 is 6.66 eV, and without phonons nothing is absorbed between the two.", "The transition across r²SCAN's least direct gap, at a point near k = (0, 0, 0.07), is weak: its Kane energy 2|p|²/m is 0.11 eV, as a mean over polarisations (0.16 across c and 0.00 along c). That is summed over the 2 transitions within about 0.03 eV of the lowest. The first transition at that point whose mean Kane energy is 1 eV or more lies 0.62 eV higher.", "Direct absorption that is under 1 per μm, but can still matter in a thick piece, begins at the least direct gap of 6.82 eV.", "Some polarisation reaches 1 per μm at 7.08 eV, and at 7.36 eV all of them do, a spread of 0.28 eV. By axis, it is first reached at 7.08 eV across c and 7.36 eV along c.", "Up to 14 eV, the mean ε₂, smoothed by 0.1 eV, has peaks of 2.3 at 8.3 eV, 3.1 at 9.9 eV, 2.9 at 10.6 eV and 2.5 at 13.1 eV."]}, "run_times": {"this_property": ["Our DFT code, HSE06 single point with band energies (14 atoms, 36 k-points, bands at 4 k-points): 71 s on 16 vCPUs (Intel Xeon).", "Our DFT code, r²SCAN single point with independent-particle optics (14 atoms, 100 k-points, 106 bands, k·p interpolation between the k-points): 46 s on 4 vCPUs (Intel Xeon).", "Our DFT code, r²SCAN single point with independent-particle optics (14 atoms, 100 k-points, 1 k-point for the optics, 38 empty bands): 19 s on 4 vCPUs (Intel Xeon).", "Together these used 23 vCPU-minutes."]}}